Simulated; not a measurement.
{"formula": "Ni2FeO2(BO3)", "space_group": "Pbam", "property": "a calculation that gave no result", "of": {"calculation": "magnetocrystalline anisotropy", "settings": {"functional": "r2SCAN", "self-consistent": false}}, "method": {"name": "magnetocrystalline anisotropy, for the crystal as relaxed in r²SCAN+U (U = 2.4 eV on Ni and 2.5 eV on Fe)", "program": "dft"}, "notes": ["The remaining notes are on the crystal's structure and ground state.", "In our tests on oxides, the gap in r²SCAN with a U missed measured ones by 0.5 eV on average, and was about as often too wide as too narrow.", "r²SCAN+U can choose the wrong magnetic order, or give one to a crystal that really has none."], "structure": {"cell": {"a": 9.234, "b": 12.253, "c": 3.001}, "sites": [["Ni", "2a", 0, 0, 0], ["Ni", "2d", 0, 0.5, 0.5], ["Ni", "4g", -0.0004, 0.2827, 0], ["Fe", "4h", 0.2385, 0.8857, 0.5], ["B", "4h", 0.2264, 0.14, 0.5], ["O", "4g", 0.1063, 0.8558, 0], ["O", "4g", 0.1168, 0.4235, 0], ["O", "4h", 0.1247, 0.641, 0.5], ["O", "4h", 0.1513, 0.2376, 0.5], ["O", "4h", 0.1502, 0.0426, 0.5]], "relaxed_in": "r²SCAN+U (U = 2.4 eV on Ni and 2.5 eV on Fe)", "starting_structure": "a measured one from the Crystallography Open Database"}, "ground_state": {"method": "r²SCAN+U", "program": "dft", "energy_above_hull_meV_per_atom": 0, "magnetic_order": "ferrimagnetic"}, "notes_on_the_results": {"notes": ["The anisotropy is not settled, since the spins' response to spin–orbit coupling comes out unstable. An unstable response may be the method's fault, or the calculated collinear order may be no minimum."]}, "run_times": {"this_calculation": ["r²SCAN single point with force-theorem magnetic anisotropy, stopped by an error, 3 runs (36 atoms, 32 k-points, spin-polarised): 70 s to 2.8 min each on 16 vCPUs (AMD EPYC), summing to 5.2 min."]}}